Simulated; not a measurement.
{"formula": "BaSr2PbCl8", "space_group": "Pmmm", "property": "Bader charges", "method": {"name": "r²SCAN+rVV10, with Bader's analysis of the density", "program": "our DFT code", "known_error": "In our tests on over 100 crystals, our DFT code's and VASP's mean charges of an element differed by 0.01 e in the median, and by about 0.3 e at most, in perchlorates, where our DFT code's match a calculation with all the electrons."}, "notes": ["Sites are numbered by element in the order of the structure's list, and are given only where an element's atoms differ by 0.05 e or more.", "A Bader charge is not an oxidation state: in a salt it's usually smaller, and in an alloy it also counts how the atoms share the space.", "Our own script averages the atoms' charges, and gives any maximum of the density on a bond between two like atoms of a non-metal or metalloid to those atoms.", "The values leave out spin–orbit coupling.", "The remaining notes are on the crystal's structure and ground state.", "Without spin–orbit coupling, the gap in r²SCAN+rVV10 of a halide of Tl or Pb is typically about 10% too narrow.", "With spin–orbit coupling a gap in r²SCAN+rVV10 is usually too narrow, so it needn't be nearer the real one than the gap without."], "values": {"mean_charges_e": {"Ba": 1.62, "Sr": 1.66, "Pb": 1.39, "Cl": -0.79}, "charges_of_unlike_sites_e": {"Cl1": -0.82, "Cl2": -0.76, "Cl3": -0.79}, "mean_basin_volumes_Å3": {"Ba": 25.7, "Sr": 18.8, "Pb": 23.6, "Cl": 31.4}}, "structure": {"cell": {"a": 4.99, "b": 7.051, "c": 9.909}, "sites": [["Ba", "1a", 0, 0, 0], ["Sr", "2t", 0.5, 0.5, 0.255], ["Pb", "1c", 0, 0, 0.5], ["Cl", "2o", 0.5, 0.262, 0], ["Cl", "2p", 0.5, 0.2476, 0.5], ["Cl", "4u", 0, 0.2562, 0.2579]], "relaxed_in": "r²SCAN+rVV10", "starting_structure": "a calculated one from the Alexandria database"}, "ground_state": {"method": "r²SCAN+rVV10", "program": "our DFT code", "energy_above_hull_meV_per_atom": 23, "magnetic_order": "none"}, "notes_on_the_results": {"notes": ["The basins leave out 3% of the cell, where the density is under 0.001 electrons per bohr³."]}, "run_times": {"this_property": ["Our DFT code, r²SCAN+rVV10 single point with Bader charges (12 atoms, 108 k-points): 13 s on 4 vCPUs (AMD EPYC)."]}}